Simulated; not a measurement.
{"fragment": "CCO", "formula": "C2O", "face": "Mo(321)", "about": "Part of a network of reactions for the thermal atomic layer deposition of Mo on itself. The slab was cut from the crystal at rev-vdW-DF2's lattice (a = 3.149 Å), and is 8.2 Å thick, with its lowest 45% of atoms held. It has narrow (110) terraces, between close-packed steps. In rev-vdW-DF2's tests of this slab with Cl, CO and an adatom, a finer k-mesh than the energies' moved an energy of adsorption by up to 0.02 eV (0.9%), a wider cell (where the site was the same) by 0.010 eV (0.5%), and more held layers by 0.007 eV (0.4%), where the percentages are of those energies' mean size.", "method": "Plane-wave PAW DFT. rev-vdW-DF2 made the structures and vibrations, from starts that learned potentials proposed, and r²SCAN+rVV10, optB88-vdW and RPBE are single points on those structures. optB88-vdW is close kin to rev-vdW-DF2, so their agreement shows little, and RPBE has no dispersion, so it binds large fragments too weakly. A star marks what is adsorbed. Each fragment is alone in its cell on a clean face, where a film that grows is crowded and rough. Energies are electronic, with no zero-point energy unless they say so. The slab is Mo66, with its lowest 30 atoms held, in a cell of 1.11 nm² by 22.5 Å, with a dipole correction. Its k-mesh is 2×2 shifted for structures and 3×3 for energies, which are extrapolated from a Gaussian smearing of 0.2 eV. Each energy had a search for lower electronic states. rev-vdW-DF2's also tested for a magnet, and the other methods have spin only where it found one. Free molecules and solids were relaxed in rev-vdW-DF2 too, in cells and meshes of their own, and each method has one cutoff for them and the slab. Atoms count as bonded within 1.22 times the sum of their covalent radii plus 0.1 Å, and hollows of different stacking aren't told apart. Wavenumbers are with the slab held still, so by the reduced mass the stretch of a bond to one of its atoms is too low, by up to about half where that atom is much the lighter.", "search": "The learned potential PET-MAD relaxed 112 starts, which were made by docking it at random sites. It then tried 64 changes to the lowest. Another learned potential relaxed 144 more starts. DFT relaxed 5 of the proposed structures.", "known_errors": ["Against 9 binding energies of H, O and small molecules on Ru, Rh and Ir, derived from measurements, the mean absolute error was 0.33 eV (29% of the mean size) in rev-vdW-DF2, 0.49 (43%) in r²SCAN+rVV10, 0.33 (29%) in optB88-vdW and 0.29 (25%) in RPBE. In rev-vdW-DF2, all of them were too strong. RPBE's error is mostly that of NH₃ and two alkanes, which it binds too weakly or not at all. In rev-vdW-DF2, 7 differences between them of over 0.2 eV (0.61 on average) were 25% off, and 100% had the right sign. So rev-vdW-DF2 missed our pass mark (0.2 eV and 25%, with differences under 50% off and 85% right in sign). Trends between faces are barely tested. No measured case had a halogen, a precursor or a large ligand, or was on Mo or a compound.", "No measured case had B, Si, P, a bare cluster or a C–C scission, and the error in an energy of formation grows with each atom.", "A random 75 early fragments were searched again, about three times as hard and from another seed. In rev-vdW-DF2 that found a state over 0.1 eV lower (3% of a mean formation energy) in 6 of them, by at most 0.8 eV. The larger ones among them had had about 50 to 65 starts on PET-MAD, where later ones have 112."], "first_starts_that_became_something_else_on_PET-MAD": {"C2* + O*": 1}, "formation_energy_eV": {"reaction": "2 CH4(g) + H2O(g) → CCO* + 5 H2(g)", "rev-vdW-DF2": 1.48, "r²SCAN+rVV10": 1.69, "optB88-vdW": 1.51, "RPBE": 2.46, "range": "0.98 eV, 55% of their mean size (0.21 eV without RPBE)", "signs": "agree"}, "in_rev-vdW-DF2": {"bonded": "C to 3 Mo (×2); O to 2 Mo", "bonds_to_the_slab_Å": {"C1–Mo(s)": [2.11, 2.14, 2.2], "C2–Mo(s)": [2.13, 2.24, 2.57], "O3–Mo(s)": [2.08, 2.35]}, "own_bonds_Å": {"C1–C2": 1.4, "C2–O3": 1.37}, "bader_charge_e": -1.71, "bader_charges_e": {"C1": -0.76, "C2": 0.08, "O3": -1.04}, "work_function_eV": {"clean": 4.45, "with_it": 4.66}, "d_band_centre_of_the_bonded_atoms_when_clean_eV": -0.19, "largest_move_of_a_slab_atom_Å": 0.16, "wavenumbers_cm-1": "162 278 287 356 382 434 661 862 1279", "poses_and_their_eV_above_it_on_the_structures_mesh": [["C to 3 Mo (×2); O to 2 Mo", 0.0], ["C to 3 Mo (×2); O to 2 Mo", 0.21]], "structure_Å": "C1 0.00 0.00 0.33; C2 -0.70 -1.17 0.63; O3 -1.69 -1.49 1.52; Mo(s) -1.11 -0.56 -1.49; Mo(s) -0.15 1.91 -0.63; Mo(s) 1.84 -0.01 -0.69; Mo(s) -3.22 -1.32 0.12; Mo(s) -1.05 -3.19 0.03"}, "run_times": ["a search for a fragment's poses with the learned potential PET-MAD (69 atoms): 421 s on 16 vCPUs (Intel Xeon).", "relaxations with a learned potential, and not DFT (69 atoms): 20 s on one shared H100.", "rev-vdW-DF2 relaxation of a slab, 6 runs (66 to 69 atoms): 29 to 331 s each on 16 vCPUs (AMD EPYC, Intel Xeon).", "rev-vdW-DF2 single point on a slab, with a search for lower electronic states, 3 runs (66 to 69 atoms): 15 to 709 s each on 16 vCPUs (AMD EPYC).", "r²SCAN+rVV10 single point on a slab, with a search for lower electronic states, 2 runs (66 to 69 atoms): 109 to 150 s each on 16 vCPUs (AMD EPYC).", "optB88-vdW single point on a slab, with a search for lower electronic states, 2 runs (66 to 69 atoms): 31 to 43 s each on 16 vCPUs (AMD EPYC).", "RPBE single point on a slab, with a search for lower electronic states, 2 runs (66 to 69 atoms): 29 to 126 s each on 16 vCPUs (AMD EPYC, Intel Xeon).", "rev-vdW-DF2 force constants of an adsorbate by finite differences in the DFT code (69 atoms): 288 s on 16 vCPUs (AMD EPYC)."]}